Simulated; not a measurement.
{"formula": "YRu4B4", "space_group": "I4_1/acd", "property": "electron–phonon coupling and superconductivity", "method": {"name": "Harmonic phonons and their coupling to the electrons by linear response in PBEsol, without spin–orbit coupling, and then the isotropic Eliashberg equations, with an assumed μ* of 0.13, the conventional value (arXiv:cond-mat/9604124), which we take at the phonons' root mean square energy", "program": "dft", "known_error": "In our tests on 33 superconductors, which were without spin–orbit coupling, it missed the measured transition temperatures by a factor of about two on average, and 19 values of λ that are inferred from experiment by a factor of 1.4."}, "notes": ["The mesh of phonons stands for a supercell 15 Å wide. The electrons' smearing of 0.4 eV, with which the phonons were calculated, can hide a weak charge-density wave. For the sums over the Fermi surface, the phonons and their coupling were interpolated onto a much denser mesh.", "Our own script gets the gap at 0 K, which is Δ and not 2Δ, from the isotropic transition by Mitrović's fit, the coherence length from that gap, and the penetration depth from λ and the plasma energy, as means over directions for a crystal without defects.", "It's in PBEsol since the DFT code's linear response in r²SCAN, as we've set it up, could have outlasted the time that we give a run."], "caution": "Some of these results are doubtful; see the notes after them.", "structure": {"origin_choice": 2, "cell": {"a": 7.447, "c": 14.992}, "sites": [["Y", "8b", 0, 0.25, 0.125], ["Ru", "32g", 0.1153, 0.102, 0.4366], ["B", "32g", 0.1413, 0.0829, 0.2937]], "relaxed_in": "r²SCAN", "starting_structure": "a measured one from the Crystallography Open Database"}, "values": {"electron_phonon_coupling_lambda": 0.69, "lambda_by_the_element_that_moves": {"Y": 0.12, "Ru": 0.38, "B": 0.18}, "three_lowest_branches_share_of_lambda_percent": 6, "most_strongly_coupled_share_of_the_zone_that_gives_half_of_lambda_percent": 49, "superconducting_temperature_K": 6.3, "superconducting_temperature_at_other_mu_star_K": {"0.10": 8.7, "0.16": 4.4}, "superconducting_temperature_anisotropic_K": 7.7, "superconducting_temperature_by_mcmillans_formula_K": 7.2, "superconducting_temperature_by_allen_and_dynes_formula_K": 7.4, "superconducting_gap_meV": 0.98, "gap_spread_percent": 32, "london_penetration_depth_nm": 110, "coherence_length_nm": 21, "sommerfeld_coefficient_with_phonon_enhancement_mJ_per_K2_per_mol_of_formula_units": 31, "states_of_both_spins_at_fermi_level_per_eV_per_atom": 0.86, "plasma_energy_eV": 2.3, "root_mean_square_fermi_speed_1e6_m_per_s": 0.16, "coupling_weighted_logarithmic_mean_phonon_energy_meV": 24, "coupling_weighted_root_mean_square_phonon_energy_meV": 36, "lambda_times_mean_square_phonon_energy_meV2": 880, "phonon_energy_below_which_half_of_lambda_lies_meV": 22, "highest_phonon_energy_meV": 98}, "measured": ["The measured superconducting critical temperature is 1.4 K (quoted by Buzea and Yamashita, arXiv:cond-mat/0108265, 2001)."], "ground_state": {"method": "r²SCAN", "program": "dft", "energy_above_hull_meV_per_atom": 0, "magnetic_order": "none"}, "notes_on_the_results": {"notes": ["The values aren't for the structure given, but for the one to which it relaxes again in PBEsol, where its volume is 1.5% smaller.", "The density of states is averaged over much less than 0.1 eV, and a mean over that range differs from it.", "The anisotropic transition temperature is from equations that let the gap vary over the Fermi surface, and follow the density of states away from the Fermi level. At a quarter of that temperature, the middle 90% of the states at the Fermi level have gaps of 0.98 to 1.36 meV, a spread of 32% of their mean.", "With an eighth of the points on the mesh for the Fermi surface, λ comes out within 1%, and the transition within 0.1 K. The full mesh's density of states is within 3% of the converged one. The phonons' own mesh wasn't refined. The phonons were calculated directly at none of the wavevectors that would double the primitive cell, so an instability there could be missed.", "The Fermi level lies on a narrow peak, where the density of states is 32% above its mean over about 0.2 eV either way. The smeared phonons don't feel that peak, and scattering would wash it out, so λ may be too high. Spin fluctuations are left out, and if they are strong here they would lower the transition, or remove it."]}, "run_times": {"this_property": ["PBEsol single point (36 atoms, 3×3×3 k-mesh): 17 s on 4 vCPUs (Intel Xeon).", "PBEsol single point (36 atoms, 245 k-points): 14 s on 16 vCPUs (Intel Xeon).", "PBEsol relaxation (36 atoms, 5×5×5 k-mesh, 5 steps): 22 s on 16 vCPUs (Intel Xeon).", "PBEsol DFPT electron–phonon coupling with its ground state, Boltzmann resistivity and Eliashberg equations (36 atoms, 72 k-points, 9-point q-mesh, 1,944-point fine k- and q-mesh): 78 min on 60 vCPUs (AMD EPYC).", "Together these used 78 vCPU-hours."]}}